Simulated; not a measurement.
{"formula": "Cu3Ge", "space_group": "Pmmn", "property": "optical response and colour of a metal", "method": {"name": "r²SCAN", "program": "dft", "known_error": "In our tests on 21 metals, its reflectance near 633 nm missed the measured one by 4 percentage points in the median, but by 19 to 28 in copper, TiN and AuAl₂, and in an earlier test by 38 in VN."}, "notes": ["The spectrum is that of independent particles, without local fields or spin–orbit coupling. The free electrons' damping isn't calculated, but taken as 0.1 eV. The transitions between bands are smeared by 0.1 eV, and their lifetimes, which would smooth peaks and dips, are left out.", "A reflectance is a flat surface's at normal incidence, and the colour is that of its mirror reflection in daylight. They and ε are means over polarisations. The film is free-standing and has that mean ε, and the sunlight is AM1.5G. The sphere is far smaller than the wavelength, and a value for a range is a mean over photon energy. The dip is the lowest clear local minimum from 390 to 750 nm, and its place is only rough.", "r²SCAN puts the filled d bands of Cu too high, so any transitions from them begin too low, in a true metal by some tenths of an eV.", "The lowest plasmon is taken as the first energy at which ε₁ rises through zero with an ε₂ under 2, or under 5 if that zero is sharp. The strongest peak of energy loss can lie far higher. Over 8 eV ε₁ often grazes zero, so the plasmon can be many eV wide, and another zero could have counted. Its energy hasn't been tested against measurement."], "values": {"unscreened_plasma_energy_of_free_electrons_eV": 7.05, "least_unscreened_plasma_energy_over_polarisations_eV": 6.39, "polarisation_of_plasmon_and_onset": "along a", "lowest_plasmon_eV": 16.39, "interband_onset_eV": null, "reflectance_percent": {"450 nm": 59, "550 nm": 52, "633 nm": 49, "650 nm": 49}, "permittivity_at_633_nm": {"ε1": -0.49, "ε2": 15}, "dip_in_reflectance": {"wavelength_nm": 650, "reflectance_percent": 49}, "interband_ε2": {"0.5 eV": 53, "0.75 eV": 31, "1 eV": 20, "1.25 eV": 13, "1.5 eV": 10, "2 eV": 15, "3 eV": 15, "5 eV": 7.6}, "plasmonic_quality_−ε1/ε2_at_633_nm": 0.03, "colour_CIELAB": {"L*": 78, "a*": -1, "b*": -6, "C*": 6}, "sunlight_absorbed_by_an_opaque_piece_percent": 32, "daylight_through_a_10_nm_film_percent": 24, "width_of_hyperbolic_range_eV": 0.0, "absorption_of_a_small_sphere_in_water_um2_per_um3": {"400 to 700 nm": 15, "700 to 1350 nm": 5.8}, "mean_interband_ε2_from_800_to_2500_nm": 23}, "structure": {"origin_choice": 2, "cell": {"a": 4.166, "b": 5.251, "c": 4.522}, "sites": [["Cu", "2a", 0.25, 0.25, 0.1644], ["Cu", "4e", 0.25, 0.0013, 0.6639], ["Ge", "2b", 0.25, 0.75, 0.1757]], "relaxed_in": "r²SCAN", "starting_structure": "a calculated one from the Materials Project"}, "ground_state": {"method": "r²SCAN", "program": "dft", "energy_above_hull_meV_per_atom": 15, "magnetic_order": "none"}, "notes_on_the_results": {"notes": ["The DFT code found the electrons' ground state again for the spectrum, with its own PAW datasets, at the structure that an earlier build had relaxed. The spectrum's ε₁ includes, at each photon energy, the part from the empty bands above those that are summed, and from the atoms' cores where their datasets allow that.", "The free electrons' plasma energy is 7.05 eV (7.7 along a, 7.0 along b and 6.4 along c). The plasmon is given for light polarised along a, where the crystal conducts best. With the transitions between bands, the lowest plasmon lies at 16.39 eV, where that polarisation's ε₁ rises through zero and ε₂, with the free electrons' part, is 0.93.", "Up to 8 eV, the mean ε₂ of the transitions between bands has a local peak of 22 at 2.4 eV. For light polarised along a, the ε₂ of the transitions between bands is already over 1 at 0.3 eV, the lowest energy that is looked at, so no onset is given. A clear window, in which it stays under 1 just above the plasmon, is looked for only where the plasmon lies under 5 eV.", "At 633 nm, by axis, ε is −2.2 + 14i along a, 4.7 + 12i along b and −3.9 + 18i along c. Depending on the polarisation, it reflects 51% along a, 41% along b and 57% along c, a contrast of 16 points.", "Between 0.5 and 5 eV, a small sphere of it in water absorbs with its most prominent peak at 1.75 eV, where its cross-section for each volume is 16 μm² per μm³ and ε is −2.3 + 8.6i for the polarisation that absorbs most. By 5 eV that cross-section has risen further, to 66. The sphere's plasmon needs ε₁ near −3.5 and a small ε₂.", "From 1.82 eV to 2.43 eV, ε₁ is negative for one polarisation and positive for another. But to count as hyperbolic it has to be larger in size than ε₂ in both, and no such range is 0.05 eV wide. Within that stretch it comes nearest at 1.89 eV, where ε is −3.1 + 13i along a, 2.6 + 11i along b and −4.1 + 18i along c.", "ε₁ only grazes zero at the plasmon of 16.39 eV, so a small change in ε₁ would remove that crossing. At energies just above the plasmon it stays under 0.01, and it turns negative again at 16.41 eV. Its widest positive stretch after that is from 16.59 eV to the spectrum's end, at 21.57 eV."]}, "run_times": {"this_property": ["r²SCAN single point with independent-particle optics (8 atoms, 588 k-points, 34 empty bands, k·p interpolation between 294 of the k-points): 19 s on 16 vCPUs (Intel Xeon)."]}}